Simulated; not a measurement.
{"material": "amorphous SiO₂/largely crystalline HfO₂ with an oxide layer of Tl, at 10.9×10¹⁴ cations/cm²", "family": "thinner and thicker dipole layers between amorphous silica and largely crystalline hafnia", "design": {"dopant": "Tl", "codopant": null, "share": 50, "cations": 12}, "added_cations_1e14_per_cm2": {"Tl": 10.88}, "method": "Learned potentials made this structure. NEP89 quenched the two films, and PET-MAD relaxed them, and then, with every mass set to 25 u, melted the middle of the stack at 5000 K, held it at 3200 K for 4.5 ps, cooled it to 1400 K in 9 ps and then to 100 K, and relaxed it. r²SCAN at 500 eV (PAW, Γ point, dipole correction) then relaxed it for up to 12 steps, towards 0.12 eV/Å. Atoms tagged 0 stayed where the potentials put them, and those tagged 2 moved as one body. The undoped stacks' and crystalline oxides' values were calculated beforehand in the DFT code, with the same PAW files. A threshold shift is the vacuum step of a blank, which is the same stack with a layer of HfO₂, less this stack's. The blank's layer has as many cations as this one. What HSE06 adds to the blank is taken from a blank with eight. No cell was tested for whether bonds still join the silica to the hafnia.", "check_against_measurements": "At this dose the method failed its check. With La, Al and Y, mean shifts from the blank were 0.37 V off, where predicting no shift gives 0.29, though the three came out in the measured order. From the stack with no layer, which wasn't the check's zero, they were 0.20 V off. The measured values were interpolated or scaled from other doses, and the other elements and quantities are unchecked at this one. No measured shift was compared for Tl.", "limits": "There is no silicon channel, gate metal or fixed charge, and the layer was put at the interface by hand. The potentials have no explicit long-range electrostatics. PET-MAD's energies favour large dipoles more than r²SCAN's do, so it probably exaggerates differences between layers. The slab's free faces can set its gap. The melt's height is fixed by an assumed volume for each oxide, which the added thickness mostly repeats.", "note": "This is one small glass. Its step scatters from glass to glass by 0.6 to 1.2 V, depending on the layer, so only the mean of many is a prediction. A state's shares are as the DFT code divides it among the atoms, and another division would give other shares.", "zero_of_the_shifts": "The blank only adds HfO₂ to HfO₂, which should shift nothing, yet its vacuum step lies 0.41 ± 0.05 V from that of the stack with no layer, for an unknown cause. So the zero of these shifts is unsure by about that much, and those from the blank were mostly more negative than the measured ones.", "threshold_shift_of_all_cells_V": {"mean": -1.462, "standard_error": 0.076, "cells": 119, "mean_from_the_stack_with_no_layer": -1.042}, "r2SCAN": {"vacuum_step_hafnia_less_silica_eV": -2.033, "slab_gap_eV": 2.339, "highest_filled_state_shares": {"Si": 0.03, "O": 0.57, "Hf": 0.0, "Tl": 0.39}, "lowest_empty_state_shares": {"Si": 0.02, "O": 0.3, "Hf": 0.09, "Tl": 0.6}, "threshold_shift_V": 0.529, "largest_force_left_eV_per_angstrom": 0.114, "dopants": {"Tl": {"effective_coordination_number": 3.46, "oxygen_bond_angstrom": 2.629, "share_of_its_oxygens_on_Si": 0.9, "share_of_its_oxygens_on_Hf": 0.24}}, "Si_O_Si_bridges": 39, "oxygens_on_one_Si": 18, "O_O_bonds": 0}, "structure_from_the_learned_potentials": {"cell_angstrom": [10.5, 10.5, 30.0], "elements": "Si O Si O O O O O O Si O O Si O O O Si O O O Si O O O Si O O O O O Si O Si Si Si Si Si Si O O O O O Si Si O O O Si O O Si O Si Si O O Si O Si O O O O Si O O O O O Si O O Hf O O O O O O O O Hf Hf O Hf O O Hf O O O O O O O O O Hf Hf Hf Hf Hf Hf Hf O Hf O O O O O Hf Hf Hf Hf O O O Hf O O O Hf O O O Hf O O O O O Hf Hf O O O O Hf O Hf O O O Tl Tl Tl Tl O O Tl O Tl O Tl Tl Tl Tl Tl Tl O", "tags": "001010011000010001111111000001010000111000110110110101100110010001101110211221221112112121212112221212111221111211212211222211222212122112121221111111111111111111", "positions_angstrom": [[4.132, 8.754, 5.751], [2.688, 8.373, 5.049], [3.192, 3.515, 13.397], [7.721, 10.191, 6.112], [8.587, 7.288, 19.131], [3.812, 10.216, 6.359], [1.936, 1.716, 5.869], [3.066, 0.338, 10.704], [3.2, 8.515, 15.16], [5.612, 3.394, 6.463], [0.353, 2.418, 7.959], [10.269, 0.332, 6.465], [8.254, 7.881, 8.286], [9.332, 2.925, 10.103], [8.756, 3.938, 7.721], [3.432, 5.638, 8.169], [9.342, 2.672, 8.553], [5.276, 0.189, 9.191], [5.43, 9.914, 15.538], [4.187, 2.538, 10.01], [3.946, 9.906, 14.809], [4.874, 5.007, 10.453], [6.475, 3.383, 10.896], [1.438, 6.293, 9.822], [0.407, 1.832, 6.421], [3.043, 1.366, 8.139], [9.001, 9.326, 8.269], [4.945, 4.82, 6.04], [0.233, 7.231, 5.37], [4.693, 4.119, 13.054], [9.237, 6.753, 5.809], [3.955, 10.118, 13.192], [8.638, 3.799, 6.094], [2.546, 6.866, 8.794], [3.883, 5.871, 6.614], [1.753, 7.31, 5.896], [2.899, 0.54, 12.306], [0.13, 0.795, 13.569], [3.336, 8.012, 9.6], [9.83, 2.774, 5.594], [2.514, 5.866, 5.719], [5.71, 3.415, 8.067], [6.811, 5.624, 12.434], [3.067, 7.848, 16.675], [7.04, 8.724, 5.893], [1.394, 0.116, 12.708], [2.039, 4.481, 12.879], [8.46, 1.379, 8.075], [5.338, 3.599, 9.668], [5.735, 0.305, 18.255], [4.424, 7.41, 6.639], [9.238, 6.391, 17.87], [5.634, 8.903, 5.089], [5.557, 9.595, 17.152], [5.751, 4.622, 11.864], [9.16, 6.843, 7.432], [8.917, 5.226, 5.381], [3.972, 1.007, 9.464], [8.015, 7.421, 9.778], [3.354, 1.25, 6.57], [6.888, 8.104, 7.415], [3.172, 2.063, 12.693], [7.098, 3.296, 5.798], [4.581, 2.198, 6.059], [8.854, 0.055, 7.225], [9.949, 2.014, 12.787], [0.818, 1.512, 14.922], [1.863, 7.658, 7.516], [0.114, 6.099, 18.734], [3.212, 0.626, 15.545], [2.177, 1.836, 15.752], [8.114, 7.74, 5.146], [9.228, 1.55, 24.897], [6.864, 1.515, 19.585], [8.193, 3.046, 19.318], [6.419, 1.548, 24.947], [9.229, 5.052, 24.894], [2.853, 1.606, 21.233], [1.489, 3.299, 23.135], [3.984, 8.548, 24.898], [5.388, 8.762, 20.658], [0.387, 3.334, 19.223], [1.77, 8.756, 19.376], [0.023, 10.297, 24.523], [5.377, 5.01, 21.045], [4.268, 3.302, 20.815], [3.979, 1.555, 24.893], [5.926, 6.688, 19.341], [7.856, 1.55, 23.424], [5.412, 1.432, 20.954], [4.02, 6.798, 22.938], [0.43, 10.377, 19.194], [9.235, 8.551, 24.897], [1.716, 8.394, 17.425], [2.901, 5.029, 21.311], [3.976, 5.052, 24.898], [6.418, 5.048, 24.948], [4.014, 3.306, 22.938], [6.872, 4.869, 19.525], [5.273, 6.799, 24.524], [6.999, 8.509, 19.452], [2.608, 5.05, 23.422], [9.557, 3.231, 20.828], [9.594, 6.783, 20.885], [4.314, 6.802, 20.778], [6.739, 3.299, 23.134], [0.026, 6.799, 24.519], [2.951, 10.418, 19.284], [3.2, 6.279, 16.619], [8.149, 5.087, 21.112], [0.177, 1.545, 20.99], [9.265, 3.298, 22.94], [1.646, 5.002, 19.661], [1.633, 1.623, 19.387], [7.856, 5.05, 23.423], [4.127, 10.338, 20.892], [9.268, 10.298, 22.94], [1.169, 5.05, 24.945], [0.235, 8.416, 20.747], [9.567, 10.292, 20.79], [1.169, 1.548, 24.951], [6.425, 8.551, 24.949], [6.742, 10.298, 23.131], [5.268, 3.3, 24.521], [8.17, 8.477, 21.285], [4.271, 8.654, 17.522], [6.744, 6.8, 23.137], [5.276, 10.298, 24.522], [1.492, 10.3, 23.135], [4.019, 10.296, 22.94], [2.755, 6.788, 19.479], [9.269, 6.801, 22.937], [1.784, 1.956, 17.304], [2.611, 8.55, 23.424], [2.605, 1.55, 23.424], [8.087, 10.32, 19.404], [2.926, 3.416, 19.315], [1.495, 6.801, 23.129], [5.694, 3.259, 19.222], [0.019, 3.298, 24.524], [0.223, 5.064, 21.13], [7.861, 8.55, 23.425], [1.176, 8.548, 24.946], [2.918, 8.616, 21.266], [9.354, 7.084, 16.458], [9.55, 2.949, 17.026], [8.1, 1.33, 11.304], [7.138, 6.755, 15.464], [8.132, 8.709, 12.657], [6.87, 8.675, 17.414], [8.136, 1.522, 21.307], [8.893, 5.577, 10.984], [9.665, 10.089, 13.991], [4.626, 4.536, 16.562], [2.926, 3.165, 15.039], [10.226, 4.205, 13.723], [5.507, 8.648, 10.368], [1.526, 3.79, 10.256], [2.739, 6.86, 12.021], [0.938, 9.139, 9.922], [9.77, 9.61, 16.472], [8.116, 5.2, 17.844]]}, "structure_after_r2SCAN": {"cell_angstrom": [10.5, 10.5, 30.0], "elements": "Si O Si O O O O O O Si O O Si O O O Si O O O Si O O O Si O O O O O Si O Si Si Si Si Si Si O O O O O Si Si O O O Si O O Si O Si Si O O Si O Si O O O O Si O O O O O Si O O Hf O O O O O O O O Hf Hf O Hf O O Hf O O O O O O O O O Hf Hf Hf Hf Hf Hf Hf O Hf O O O O O Hf Hf Hf Hf O O O Hf O O O Hf O O O Hf O O O O O Hf Hf O O O O Hf O Hf O O O Tl Tl Tl Tl O O Tl O Tl O Tl Tl Tl Tl Tl Tl O", "tags": "001010011000010001111111000001010000111000110110110101100110010001101110211221221112112121212112221212111221111211212211222211222212122112121221111111111111111111", "positions_angstrom": [[4.132, 8.754, 5.751], [2.688, 8.373, 5.049], [3.422, 3.362, 13.24], [7.721, 10.191, 6.112], [9.194, 7.156, 18.642], [3.812, 10.216, 6.359], [1.936, 1.716, 5.869], [3.307, 0.227, 10.564], [3.777, 8.269, 14.8], [5.612, 3.394, 6.463], [0.353, 2.418, 7.959], [10.269, 0.332, 6.465], [8.254, 7.881, 8.286], [9.339, 2.94, 10.102], [8.756, 3.938, 7.721], [3.432, 5.638, 8.169], [9.342, 2.672, 8.553], [5.434, 0.274, 8.985], [5.825, 9.871, 15.351], [4.255, 2.531, 9.983], [4.388, 9.743, 14.549], [5.052, 4.99, 10.456], [6.588, 3.272, 10.839], [1.438, 6.264, 9.8], [0.407, 1.832, 6.421], [3.043, 1.366, 8.139], [9.001, 9.326, 8.269], [4.945, 4.82, 6.04], [0.233, 7.231, 5.37], [4.919, 3.999, 12.994], [9.237, 6.753, 5.809], [4.454, 10.026, 12.944], [8.638, 3.799, 6.094], [2.546, 6.866, 8.794], [3.883, 5.871, 6.614], [1.753, 7.31, 5.896], [3.26, 0.364, 12.166], [0.492, 0.485, 13.279], [3.328, 8.015, 9.6], [9.83, 2.774, 5.594], [2.514, 5.866, 5.719], [5.71, 3.415, 8.067], [7.062, 5.479, 12.42], [3.566, 7.538, 16.277], [7.04, 8.724, 5.893], [1.841, -0.244, 12.626], [2.255, 4.3, 12.715], [8.46, 1.379, 8.075], [5.433, 3.572, 9.666], [6.18, -0.202, 18.207], [4.424, 7.41, 6.639], [9.821, 6.189, 17.424], [5.634, 8.903, 5.089], [6.016, 9.289, 16.871], [5.973, 4.536, 11.811], [9.16, 6.843, 7.432], [8.917, 5.226, 5.381], [4.116, 1.024, 9.351], [8.065, 7.385, 9.774], [3.354, 1.25, 6.57], [6.888, 8.104, 7.415], [3.408, 1.896, 12.564], [7.098, 3.296, 5.798], [4.581, 2.198, 6.059], [8.854, 0.055, 7.225], [10.417, 1.649, 12.346], [1.114, 1.312, 14.611], [1.863, 7.658, 7.516], [0.665, 5.883, 18.351], [3.491, 0.371, 15.234], [2.481, 1.597, 15.443], [8.114, 7.74, 5.146], [9.867, 1.326, 24.44], [7.475, 1.279, 19.242], [8.764, 2.829, 18.924], [7.058, 1.323, 24.49], [9.868, 4.828, 24.438], [3.475, 1.367, 20.791], [2.128, 3.075, 22.678], [4.623, 8.324, 24.441], [6.014, 8.463, 20.342], [0.966, 3.141, 18.828], [2.362, 8.525, 18.954], [0.662, 10.073, 24.067], [5.985, 4.763, 20.595], [4.854, 3.061, 20.355], [4.618, 1.331, 24.436], [6.531, 6.462, 18.905], [8.495, 1.325, 22.967], [6.028, 1.225, 20.596], [4.659, 6.574, 22.481], [1.01, 10.128, 18.792], [9.874, 8.326, 24.44], [2.233, 8.126, 17.01], [3.519, 4.785, 20.856], [4.615, 4.828, 24.442], [7.057, 4.824, 24.491], [4.653, 3.082, 22.481], [7.451, 4.62, 19.085], [5.912, 6.575, 24.067], [7.567, 8.312, 19.027], [3.247, 4.826, 22.965], [10.169, 3.048, 20.388], [10.193, 6.563, 20.398], [4.934, 6.57, 20.329], [7.378, 3.075, 22.677], [0.665, 6.575, 24.062], [3.518, 10.202, 18.841], [3.646, 5.968, 16.174], [8.758, 4.878, 20.652], [0.756, 1.328, 20.57], [9.904, 3.074, 22.483], [2.243, 4.778, 19.222], [2.184, 1.383, 19.011], [8.495, 4.825, 22.966], [4.784, 10.098, 20.383], [9.907, 10.073, 22.483], [1.808, 4.826, 24.488], [0.853, 8.175, 20.341], [10.171, 10.043, 20.343], [1.808, 1.324, 24.494], [7.064, 8.326, 24.492], [7.381, 10.074, 22.675], [5.907, 3.075, 24.065], [8.787, 8.262, 20.832], [4.78, 8.276, 17.18], [7.383, 6.576, 22.68], [5.915, 10.073, 24.065], [2.131, 10.075, 22.678], [4.658, 10.072, 22.484], [3.357, 6.554, 19.046], [9.908, 6.576, 22.48], [2.107, 1.689, 16.984], [3.25, 8.326, 22.967], [3.244, 1.326, 22.968], [8.69, 10.115, 18.962], [3.506, 3.174, 18.861], [2.134, 6.577, 22.673], [6.278, 2.987, 18.773], [0.658, 3.074, 24.067], [0.845, 4.867, 20.719], [8.5, 8.325, 22.968], [1.815, 8.324, 24.49], [3.536, 8.411, 20.801], [9.974, 6.796, 15.983], [9.969, 2.688, 16.612], [8.276, 1.15, 11.171], [7.688, 6.402, 14.929], [8.196, 8.509, 12.258], [7.391, 8.452, 16.98], [8.741, 1.289, 20.877], [9.264, 5.574, 10.771], [9.971, 9.829, 13.672], [5.168, 4.307, 16.071], [3.208, 2.976, 14.862], [10.434, 3.821, 13.346], [5.526, 8.665, 10.208], [1.711, 3.688, 10.068], [2.667, 6.806, 12.037], [1.089, 9.31, 9.822], [10.218, 9.312, 16.092], [8.707, 4.991, 17.457]]}, "run_times": ["melt and quench of 2 cells with the learned potential PET-MAD, 64 runs (162 atoms): 2,665 to 5,609 s each on 4 vCPUs (AMD EPYC, Intel Xeon).", "r²SCAN relaxation, 119 runs (162 atoms): 107 to 829 s each on 16 vCPUs (AMD EPYC, Intel Xeon).", "HSE06 single point, 4 runs (162 atoms): 426 to 900 s each on 16 vCPUs (AMD EPYC, Intel Xeon)."]}